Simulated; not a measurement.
{"formula": "SrSbO2I", "space_group": "Cmcm", "property": "effective masses", "method": {"name": "r²SCAN without spin–orbit coupling or phonons, as the bare bands' conductivity masses, averaged over each edge's carriers at 300 K", "program": "The DFT code and BoltzTraP2 26.3.1", "known_error": "In our tests against HSE06 with spin–orbit coupling, r²SCAN's mean masses were 8% off for the electrons of 12 semiconductors and 13% off for the holes of nine, which were mostly too light."}, "notes": ["A carrier's mass is the harmonic mean over directions.", "The distance to the next band is the least at one k-point, among the states within 0.1 eV of the edge.", "Spin–orbit coupling on its heavy atoms can change the masses markedly.", "Coordinates of k are in the reciprocal axes of the conventional cell.", "The remaining notes are on the crystal's structure and ground state.", "The gap in r²SCAN is typically 20 to 30% too narrow, by our tests."], "values": {"electron_mass_mₑ": 0.69, "electron_masses_by_direction_mₑ": {"along c": 0.58, "along b": 0.59, "along a": 1.1}, "electron_density_of_states_mass_mₑ": 1.1, "effective_density_of_conduction_states_at_300_K_per_cm3": 2.8e+19, "conduction_bottom_at": "near k = (0.22, 0, 0)", "distance_to_the_next_conduction_band_eV": 0.37, "hole_mass_mₑ": 1.8, "hole_masses_by_direction_mₑ": {"along a": 1.1, "along c": 1.5, "along b": 6.5}, "hole_density_of_states_mass_mₑ": 2.9, "effective_density_of_valence_states_at_300_K_per_cm3": 1.3e+20, "valence_top_at": "near k = (0.58, 0.01, 0)", "distance_to_the_next_valence_band_eV": 0.88}, "structure": {"cell": {"a": 5.836, "b": 13.739, "c": 5.579}, "sites": [["Sr", "4c", 0, 0.1002, 0.25], ["Sb", "4c", 0, 0.4333, 0.25], ["O", "8e", 0.2792, 0, 0], ["I", "4c", 0, 0.7557, 0.25]], "relaxed_in": "r²SCAN", "starting_structure": "a calculated one, made by putting other elements into a structure from the Materials Project or the Crystallography Open Database and relaxing it with the learned potential PET-OMat"}, "ground_state": {"method": "r²SCAN", "program": "dft", "energy_above_hull_meV_per_atom": 0, "magnetic_order": "none"}, "run_times": {"this_property": ["r²SCAN single point with band energies, 3 runs (10 atoms, 48 k-points): from 7 s (bands at 2 k-points) to 16 s (bands at 50 k-points) on 4 vCPUs (AMD EPYC), summing to 31 s.", "r²SCAN single point with band energies, 4 runs (10 atoms, 48 k-points): from 7 s (bands at 182 k-points) to 14 s (bands at 320 k-points) on 16 vCPUs (AMD EPYC), summing to 39 s.", "BoltzTraP2, band interpolation and Boltzmann transport (10 atoms, 3 bands, 469 irreducible k-points): 12 s on 4 vCPUs (Intel Xeon).", "Together these used 13 vCPU-minutes."]}}